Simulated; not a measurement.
{"formula": "SrSi7P10", "space_group": "P1", "property": "shifts of the vibrations at Γ with pressure", "method": {"name": "harmonic modes at Γ, from force constants by perturbation theory in r²SCAN, in cells with 2% less and more volume, with the shape and atoms relaxed", "program": "The DFT code, with our own scripts for the modes and their slopes", "known_error": "In our tests on 14 insulators without moments, half of 62 measured slopes, all under 10 cm⁻¹ per GPa, were met within 0.4, and nine in ten within 1.1."}, "notes": ["A Grüneisen parameter is −d ln ν/d ln V, and a slope is that times the frequency over the bulk modulus, both at zero pressure and 0 K.", "Under 50 cm⁻¹ neither a Grüneisen parameter nor a slope counts as a value, since a small error in the forces can change them much.", "In our tests, two codes' Grüneisen parameters differed by up to 0.15 for lines above 170 cm⁻¹, and mostly by up to 0.4 for those from 90 to 150, and none under 90 was compared. For a line near 90 cm⁻¹ that pressure softens fast, they were −5.9 and −4.4.", "Polar modes are taken at their transverse frequencies.", "The cell's angles change too, so the axes' changes needn't add up to the volume's."], "values": {"highest_mode_slope_cm-1_per_GPa": 5.3, "highest_mode_gruneisen_parameter": 0.59, "least_gruneisen_parameter_of_modes_from_50_cm-1": -0.04, "modes": [{"frequency_cm-1": 49, "symmetry": "A", "allowed_in": "Raman and infrared", "gruneisen_parameter": null, "slope_cm-1_per_GPa": null, "kinetic_energy_and_motion": "Sr 83%"}, {"frequency_cm-1": 58, "symmetry": "A", "allowed_in": "Raman and infrared", "gruneisen_parameter": 4.4, "slope_cm-1_per_GPa": 4.4, "kinetic_energy_and_motion": "Sr 81%"}, {"frequency_cm-1": 67, "symmetry": "A", "allowed_in": "Raman and infrared", "gruneisen_parameter": 3.6, "slope_cm-1_per_GPa": 4.2, "kinetic_energy_and_motion": "Sr 82%"}, {"frequency_cm-1": 112, "symmetry": "A", "allowed_in": "Raman and infrared", "gruneisen_parameter": 0.2, "slope_cm-1_per_GPa": 0.3, "kinetic_energy_and_motion": "P 79%, Si 20%"}, {"frequency_cm-1": 129, "symmetry": "A", "allowed_in": "Raman and infrared", "gruneisen_parameter": 0.1, "slope_cm-1_per_GPa": 0.3, "kinetic_energy_and_motion": "P 64%, Si 36%"}, {"frequency_cm-1": 138, "symmetry": "A", "allowed_in": "Raman and infrared", "gruneisen_parameter": 0.2, "slope_cm-1_per_GPa": 0.6, "kinetic_energy_and_motion": "P 62%, Si 38%"}, {"frequency_cm-1": 143, "symmetry": "A", "allowed_in": "Raman and infrared", "gruneisen_parameter": 0.2, "slope_cm-1_per_GPa": 0.6, "kinetic_energy_and_motion": "P 65%, Si 35%"}, {"frequency_cm-1": 147, "symmetry": "A", "allowed_in": "Raman and infrared", "gruneisen_parameter": 0.3, "slope_cm-1_per_GPa": 0.7, "kinetic_energy_and_motion": "P 77%, Si 21%"}, {"frequency_cm-1": 156, "symmetry": "A", "allowed_in": "Raman and infrared", "gruneisen_parameter": 0.2, "slope_cm-1_per_GPa": 0.5, "kinetic_energy_and_motion": "P 66%, Si 34%"}, {"frequency_cm-1": 159, "symmetry": "A", "allowed_in": "Raman and infrared", "gruneisen_parameter": 0.1, "slope_cm-1_per_GPa": 0.2, "kinetic_energy_and_motion": "P 63%, Si 37%"}, {"frequency_cm-1": 168, "symmetry": "A", "allowed_in": "Raman and infrared", "gruneisen_parameter": 0.0, "slope_cm-1_per_GPa": -0.1, "kinetic_energy_and_motion": "P 66%, Si 34%"}, {"frequency_cm-1": 176, "symmetry": "A", "allowed_in": "Raman and infrared", "gruneisen_parameter": 0.2, "slope_cm-1_per_GPa": 0.6, "kinetic_energy_and_motion": "P 70%, Si 29%"}, {"frequency_cm-1": 178, "symmetry": "A", "allowed_in": "Raman and infrared", "gruneisen_parameter": 0.0, "slope_cm-1_per_GPa": 0.0, "kinetic_energy_and_motion": "P 63%, Si 37%"}, {"frequency_cm-1": 188, "symmetry": "A", "allowed_in": "Raman and infrared", "gruneisen_parameter": 0.27, "slope_cm-1_per_GPa": 0.9, "kinetic_energy_and_motion": "P 66%, Si 33%"}, {"frequency_cm-1": 195, "symmetry": "A", "allowed_in": "Raman and infrared", "gruneisen_parameter": 0.16, "slope_cm-1_per_GPa": 0.6, "kinetic_energy_and_motion": "P 58%, Si 42%"}, {"frequency_cm-1": 199, "symmetry": "A", "allowed_in": "Raman and infrared", "gruneisen_parameter": -0.04, "slope_cm-1_per_GPa": -0.1, "kinetic_energy_and_motion": "P 58%, Si 42%"}, {"frequency_cm-1": 206, "symmetry": "A", "allowed_in": "Raman and infrared", "gruneisen_parameter": 0.27, "slope_cm-1_per_GPa": 1.0, "kinetic_energy_and_motion": "P 60%, Si 39%"}, {"frequency_cm-1": 208, "symmetry": "A", "allowed_in": "Raman and infrared", "gruneisen_parameter": 0.19, "slope_cm-1_per_GPa": 0.7, "kinetic_energy_and_motion": "P 61%, Si 39%"}, {"frequency_cm-1": 218, "symmetry": "A", "allowed_in": "Raman and infrared", "gruneisen_parameter": 0.1, "slope_cm-1_per_GPa": 0.4, "kinetic_energy_and_motion": "P 63%, Si 37%"}, {"frequency_cm-1": 223, "symmetry": "A", "allowed_in": "Raman and infrared", "gruneisen_parameter": 0.21, "slope_cm-1_per_GPa": 0.8, "kinetic_energy_and_motion": "P 70%, Si 30%"}, {"frequency_cm-1": 234, "symmetry": "A", "allowed_in": "Raman and infrared", "gruneisen_parameter": 0.17, "slope_cm-1_per_GPa": 0.7, "kinetic_energy_and_motion": "P 69%, Si 31%"}, {"frequency_cm-1": 245, "symmetry": "A", "allowed_in": "Raman and infrared", "gruneisen_parameter": 0.07, "slope_cm-1_per_GPa": 0.3, "kinetic_energy_and_motion": "P 66%, Si 34%"}, {"frequency_cm-1": 253, "symmetry": "A", "allowed_in": "Raman and infrared", "gruneisen_parameter": 0.12, "slope_cm-1_per_GPa": 0.5, "kinetic_energy_and_motion": "P 66%, Si 33%"}, {"frequency_cm-1": 291, "symmetry": "A", "allowed_in": "Raman and infrared", "gruneisen_parameter": 0.61, "slope_cm-1_per_GPa": 3.1, "kinetic_energy_and_motion": "P 89%"}, {"frequency_cm-1": 314, "symmetry": "A", "allowed_in": "Raman and infrared", "gruneisen_parameter": 0.83, "slope_cm-1_per_GPa": 4.5, "kinetic_energy_and_motion": "P 80%, Si 20%"}, {"frequency_cm-1": 320, "symmetry": "A", "allowed_in": "Raman and infrared", "gruneisen_parameter": 0.85, "slope_cm-1_per_GPa": 4.7, "kinetic_energy_and_motion": "P 82%, Si 18%"}, {"frequency_cm-1": 338, "symmetry": "A", "allowed_in": "Raman and infrared", "gruneisen_parameter": 0.64, "slope_cm-1_per_GPa": 3.7, "kinetic_energy_and_motion": "P 88%"}, {"frequency_cm-1": 342, "symmetry": "A", "allowed_in": "Raman and infrared", "gruneisen_parameter": 0.69, "slope_cm-1_per_GPa": 4.1, "kinetic_energy_and_motion": "P 88%"}, {"frequency_cm-1": 353, "symmetry": "A", "allowed_in": "Raman and infrared", "gruneisen_parameter": 0.63, "slope_cm-1_per_GPa": 3.8, "kinetic_energy_and_motion": "P 90%"}, {"frequency_cm-1": 358, "symmetry": "A", "allowed_in": "Raman and infrared", "gruneisen_parameter": 0.62, "slope_cm-1_per_GPa": 3.8, "kinetic_energy_and_motion": "P 90%"}, {"frequency_cm-1": 415, "symmetry": "A", "allowed_in": "Raman and infrared", "gruneisen_parameter": 0.84, "slope_cm-1_per_GPa": 6.0, "kinetic_energy_and_motion": "Si 69%, P 31%; stretches Si–P"}, {"frequency_cm-1": 424, "symmetry": "A", "allowed_in": "Raman and infrared", "gruneisen_parameter": 0.82, "slope_cm-1_per_GPa": 6.0, "kinetic_energy_and_motion": "Si 75%, P 25%; stretches Si–P"}, {"frequency_cm-1": 432, "symmetry": "A", "allowed_in": "Raman and infrared", "gruneisen_parameter": 0.84, "slope_cm-1_per_GPa": 6.3, "kinetic_energy_and_motion": "Si 55%, P 45%; stretches Si–P"}, {"frequency_cm-1": 436, "symmetry": "A", "allowed_in": "Raman and infrared", "gruneisen_parameter": 0.89, "slope_cm-1_per_GPa": 6.7, "kinetic_energy_and_motion": "Si 52%, P 48%; stretches Si–P"}, {"frequency_cm-1": 442, "symmetry": "A", "allowed_in": "Raman and infrared", "gruneisen_parameter": 0.85, "slope_cm-1_per_GPa": 6.4, "kinetic_energy_and_motion": "Si 56%, P 44%; stretches Si–P"}, {"frequency_cm-1": 445, "symmetry": "A", "allowed_in": "Raman and infrared", "gruneisen_parameter": 0.78, "slope_cm-1_per_GPa": 6.0, "kinetic_energy_and_motion": "Si 53%, P 47%; stretches Si–P"}, {"frequency_cm-1": 454, "symmetry": "A", "allowed_in": "Raman and infrared", "gruneisen_parameter": 0.72, "slope_cm-1_per_GPa": 5.6, "kinetic_energy_and_motion": "Si 53%, P 47%; stretches Si–P"}, {"frequency_cm-1": 457, "symmetry": "A", "allowed_in": "Raman and infrared", "gruneisen_parameter": 0.73, "slope_cm-1_per_GPa": 5.8, "kinetic_energy_and_motion": "Si 50%, P 50%; stretches Si–P"}, {"frequency_cm-1": 463, "symmetry": "A", "allowed_in": "Raman and infrared", "gruneisen_parameter": 0.82, "slope_cm-1_per_GPa": 6.6, "kinetic_energy_and_motion": "P 52%, Si 48%; stretches Si–P"}, {"frequency_cm-1": 466, "symmetry": "A", "allowed_in": "Raman and infrared", "gruneisen_parameter": 0.63, "slope_cm-1_per_GPa": 5.1, "kinetic_energy_and_motion": "Si 55%, P 45%; stretches Si–P"}, {"frequency_cm-1": 473, "symmetry": "A", "allowed_in": "Raman and infrared", "gruneisen_parameter": 0.68, "slope_cm-1_per_GPa": 5.5, "kinetic_energy_and_motion": "Si 55%, P 45%; stretches Si–P"}, {"frequency_cm-1": 474, "symmetry": "A", "allowed_in": "Raman and infrared", "gruneisen_parameter": 0.64, "slope_cm-1_per_GPa": 5.2, "kinetic_energy_and_motion": "Si 54%, P 46%; stretches Si–P"}, {"frequency_cm-1": 480, "symmetry": "A", "allowed_in": "Raman and infrared", "gruneisen_parameter": 0.69, "slope_cm-1_per_GPa": 5.7, "kinetic_energy_and_motion": "Si 55%, P 45%; stretches Si–P"}, {"frequency_cm-1": 488, "symmetry": "A", "allowed_in": "Raman and infrared", "gruneisen_parameter": 0.66, "slope_cm-1_per_GPa": 5.5, "kinetic_energy_and_motion": "Si 55%, P 45%; stretches Si–P"}, {"frequency_cm-1": 489, "symmetry": "A", "allowed_in": "Raman and infrared", "gruneisen_parameter": 0.7, "slope_cm-1_per_GPa": 5.9, "kinetic_energy_and_motion": "Si 59%, P 41%; stretches Si–P"}, {"frequency_cm-1": 495, "symmetry": "A", "allowed_in": "Raman and infrared", "gruneisen_parameter": 0.62, "slope_cm-1_per_GPa": 5.3, "kinetic_energy_and_motion": "Si 57%, P 43%; stretches Si–P"}, {"frequency_cm-1": 506, "symmetry": "A", "allowed_in": "Raman and infrared", "gruneisen_parameter": 0.52, "slope_cm-1_per_GPa": 4.5, "kinetic_energy_and_motion": "Si 58%, P 42%; stretches Si–P"}, {"frequency_cm-1": 508, "symmetry": "A", "allowed_in": "Raman and infrared", "gruneisen_parameter": 0.66, "slope_cm-1_per_GPa": 5.8, "kinetic_energy_and_motion": "Si 61%, P 39%; stretches Si–P"}, {"frequency_cm-1": 513, "symmetry": "A", "allowed_in": "Raman and infrared", "gruneisen_parameter": 0.62, "slope_cm-1_per_GPa": 5.5, "kinetic_energy_and_motion": "Si 62%, P 38%; stretches Si–P"}, {"frequency_cm-1": 517, "symmetry": "A", "allowed_in": "Raman and infrared", "gruneisen_parameter": 0.54, "slope_cm-1_per_GPa": 4.8, "kinetic_energy_and_motion": "Si 62%, P 38%; stretches Si–P"}, {"frequency_cm-1": 523, "symmetry": "A", "allowed_in": "Raman and infrared", "gruneisen_parameter": 0.59, "slope_cm-1_per_GPa": 5.3, "kinetic_energy_and_motion": "Si 63%, P 37%; stretches Si–P"}], "bulk_modulus_GPa": 58, "percent_change_of_axes_for_1_percent_of_volume": {"a": 0.28, "b": 0.34, "c": 0.38}}, "structure": {"cell": {"a": 6.185, "b": 8.095, "c": 8.193, "alpha": 106.77, "beta": 99.14, "gamma": 105.19}, "sites": [["Sr", "1a", -0.0001, 0.0031, 0.0009], ["Si", "1a", 0.0431, 0.8233, 0.4481], ["Si", "1a", 0.2342, 0.5837, 0.0865], ["Si", "1a", 0.4197, 0.2963, 0.7406], ["Si", "1a", 0.4875, 0.6384, 0.5226], ["Si", "1a", 0.5702, 0.0096, 0.363], ["Si", "1a", 0.6662, 0.3803, 0.1713], ["Si", "1a", 0.9501, 0.4617, 0.6196], ["P", "1a", 0.1027, 0.3513, 0.8182], ["P", "1a", 0.2136, 0.7252, 0.6468], ["P", "1a", 0.28, 0.092, 0.4569], ["P", "1a", 0.3508, 0.4269, 0.2509], ["P", "1a", 0.443, 0.8462, 0.081], ["P", "1a", 0.5452, 0.1608, 0.9139], ["P", "1a", 0.6722, 0.5546, 0.7285], ["P", "1a", 0.7579, 0.9046, 0.5586], ["P", "1a", 0.8392, 0.2518, 0.3473], ["P", "1a", 0.9161, 0.6389, 0.1644]], "relaxed_in": "r²SCAN", "starting_structure": "a calculated one from the Open Quantum Materials Database"}, "ground_state": {"method": "r²SCAN", "program": "dft", "energy_above_hull_meV_per_atom": 0, "magnetic_order": "none"}, "notes_on_the_results": {"notes": ["A separate calculation of its harmonic spectrum, by frozen waves, found no imaginary mode at its own wavevectors.", "The remaining notes are on the crystal's structure and ground state.", "At its size, the gap in r²SCAN is typically 20 to 40% too narrow, by our tests, and can be under half the real one."]}, "run_times": {"this_property": ["r²SCAN relaxation in a fixed cell, 9 runs (18 atoms, 120 k-points): from 21 s (3 steps) to 49 s (6 steps) on 16 vCPUs (AMD EPYC), summing to 5.2 min.", "r²SCAN DFPT Γ-point phonons with their ground state, 4 runs (18 atoms): from 65 s (80 k-points) to 5.2 min (240 k-points) on 16 vCPUs (AMD EPYC), summing to 15 min.", "Together these used 5.3 vCPU-hours."]}}